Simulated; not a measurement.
{"formula": "MgNi4Au", "space_group": "F-43m", "property": "Mössbauer parameters", "of": {"nucleus": "197Au"}, "method": {"name": "r²SCAN", "program": "dft", "known_error": "In our tests on ten salts, and no alloy, its splittings missed the measured ones by 0.4 mm/s on average, and by as much where they were small."}, "notes": ["The parameters are for atoms at rest. They are calculated with harder PAW data than usual. Velocities are for the γ ray of 77.3 keV.", "The hyperfine field rests on the calculated magnetic order, leaves out its orbital and dipolar parts, which can be as large, and isn't given as a value. It has hardly been tested at this nucleus, and may be several times off.", "The values leave out spin–orbit coupling."], "caution": "The crystal's structure or ground state is in some doubt; see the notes after the results.", "values": {"sites": {"Au": {"isomer_shift_mm_per_s": null, "quadrupole_splitting_mm_per_s": 0, "contact_hyperfine_field_T": null}}}, "structure": {"cell": {"a": 6.725}, "sites": [["Mg", "4a", 0, 0, 0], ["Ni", "16e", 0.6249, 0.6249, 0.6249], ["Au", "4c", 0.25, 0.25, 0.25]], "relaxed_in": "r²SCAN", "starting_structure": "a calculated one from the Alexandria database"}, "ground_state": {"method": "r²SCAN", "program": "dft", "energy_above_hull_meV_per_atom": 124, "magnetic_order": "ferromagnetic"}, "notes_on_the_results": {"notes": ["At Au the isomer shift comes out as +1.54 mm/s.", "At Au the calculation gives a contact hyperfine field of +50.5 T, counted as positive along the crystal's net spin moment.", "By Löwdin's projections, Au's d orbitals hold 9.74 electrons. These counts move charge from anions to cations, so they compare only between sites with like neighbours, and to about 0.03 electron.", "The isomer shift is against a source in Pt, from the density at the nucleus by a straight line that is fitted to the measured shifts of 12 sites. It misses those by nearly a fifth of their range, so the shift isn't given as a value.", "The remaining notes are on the crystal's structure and ground state.", "DFT often gives a metal weak moments that the real one lacks, so this one's may not be real."]}, "run_times": {"this_property": ["r²SCAN single point with electric field gradients, 2 runs (6 atoms, spin-polarised, 800 eV cutoff): 4.3 min (14×14×14 k-mesh) and 6.5 min (17×17×17 k-mesh) on 4 vCPUs (Intel Xeon).", "r²SCAN single point (6 atoms, 12×12×12 k-mesh, spin-polarised): 96 s on 4 vCPUs (Intel Xeon).", "Together these used 50 vCPU-minutes."]}}